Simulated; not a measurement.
{"formula": "LaRuSbO", "space_group": "P4/nmm", "property": "orbital make-up of the electronic states", "method": {"name": "r²SCAN, with Löwdin's projections of the states", "program": "our DFT code", "known_error": "In our tests on 61 crystals, our DFT code and VASP agreed within 0.05 eV on a centre and 1 point on a share nine times in ten, but another choice of orbitals often changes a share by 10 to 60% of itself, and typically moves a centre by 0.1 eV, or by 0.3 for an early metal's d and 0.7 for a metal's p."}, "notes": ["Our DFT code projects the states on free atoms' orbitals, made orthogonal by Löwdin's method, and our own script averages over energy, so counts and shares are approximate.", "A shell's centre is the mean energy of the middle 80% of its filled states, over all its element's atoms, and its marks are the means around their 10% and 90% points. Its count includes its share of the bonds, so a formally empty shell has one too.", "What a shell has below the lowest energy that is counted, as in the 2s bands of N, O and F, is left out, so its count can be short.", "Energies are from the Fermi level, and states are counted down to −12 eV, or −17 for Sb 5s. A shell may have gaps between its marks, so its centre is a mean and needn't be a level. Weight in a distant band can pull a mark far out, and the centre too.", "Densities of states are of both spins, and are converged to about 5%, except beside narrow peaks and in dips. Those at the Fermi level are averaged over about 0.1 eV, so beside a steep edge they take in its tail.", "The rest of the states lies in shells that aren't named, such as most elements' outer s, or in no orbital, as between the atoms. Most metals' empty p shells aren't projected on, so their neighbours' counts and shares take in part of that weight.", "The d shell of La is wide enough to take in part of the neighbours' states, so its weight in the filled states and at the Fermi level can be too high.", "The f shell of La is empty in the free atom, so its count is mixed in from other states, and its weight in the filled states and at the Fermi level depends much on the projection.", "These states are calculated without spin–orbit coupling, which would split Sb 5p."], "values": {"filled_shells": {"La 5d": {"electrons_per_atom": 1.4, "centre_eV": -4.18, "lower_mark_eV": -6.2, "upper_mark_eV": -1.7}, "La 4f": {"electrons_per_atom": 0.2, "centre_eV": -3.36, "lower_mark_eV": -4.7, "upper_mark_eV": -0.9}, "Ru 4d": {"electrons_per_atom": 7.6, "centre_eV": -1.94, "lower_mark_eV": -4.2, "upper_mark_eV": -0.5}, "Sb 5s": {"electrons_per_atom": 1.5, "centre_eV": -9.82, "lower_mark_eV": -10.4, "upper_mark_eV": -6.5}, "Sb 5p": {"electrons_per_atom": 3.3, "centre_eV": -3.29, "lower_mark_eV": -4.8, "upper_mark_eV": -1.3}, "O 2p": {"electrons_per_atom": 4.7, "centre_eV": -4.17, "lower_mark_eV": -4.9, "upper_mark_eV": -3.2}}, "states_at_the_fermi_level_per_eV_per_atom": 0.29, "mean_states_per_eV_per_atom_in_ranges_from_the_fermi_level": {"−1.5 to 0 eV": 0.69, "−0.3 to 0 eV": 0.36, "0 to 0.3 eV": 0.24, "0 to 1.5 eV": 0.3}, "shares_at_the_fermi_level_percent": {"Ru 4d": 76, "Sb 5p": 12, "La 5d": 6, "La 4f": 1, "O 2p": 1, "the rest": 4}, "states_at_the_fermi_level_per_eV_per_atom_of_its_element": {"La 5d": 0.066, "La 4f": 0.015, "Ru 4d": 0.87, "Sb 5s": 0.003, "Sb 5p": 0.14, "O 2p": 0.013}}, "structure": {"origin_choice": 2, "cell": {"a": 4.257, "c": 8.922}, "sites": [["La", "2c", 0.25, 0.25, 0.3727], ["Ru", "2a", 0.75, 0.25, 0], ["Sb", "2c", 0.25, 0.25, 0.8377], ["O", "2b", 0.75, 0.25, 0.5]], "relaxed_in": "r²SCAN", "starting_structure": "a calculated one from the Alexandria database"}, "ground_state": {"method": "r²SCAN", "program": "our DFT code", "energy_above_hull_meV_per_atom": 21, "magnetic_order": "none"}, "notes_on_the_results": {"notes": ["Within 1.5 eV of the Fermi level the density of states, per eV and atom and averaged over about 0.1 eV, is highest (1.03) at −0.85 eV. It stays above half of that from −1.28 to −0.28 eV. Within 1.5 eV of the Fermi level it is lowest (0.17) at +0.40 eV."]}, "run_times": {"this_property": ["Our DFT code, r²SCAN single point with density of states (8 atoms, 256 k-points, 2,048-point k-mesh for the density of states): 16 s on 16 vCPUs (AMD EPYC)."]}}